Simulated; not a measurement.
{"material": "amorphous Al₀.₉Si₀.₁O₁.₅₅ on GaAs", "family": "amorphous insulators on silicon, germanium and other cubic channels", "design": {"channel": "GaAs", "host": "Al", "guest": "Si", "share": 0.1, "nitrogen": 0}, "what": "one periodic stack of amorphous Al₀.₉Si₀.₁O₁.₅₅ and GaAs(001), with two interfaces", "formula": "Al54Ga48As40O105Si6", "method": "A stack is periodic, with two abrupt interfaces on GaAs(001), and has no native oxide, interlayer, hydrogen or fixed charge. Both of the channel's faces end in Ga. The insulator has just enough extra anions to take the electrons of the faces' cut bonds. The insulator was melted and quenched between the faces by the learned potential PET-MAD, with every mass set to 25 u, under restraints that keep the channel whole, its back bonds free of anions, the anions apart and the film unpolarised. Then r²SCAN relaxed it for up to about eight steps at one k-point, with the channel's inner planes held, and lined up the two sides by the potentials at their atoms. The insulator's edges are medians over 6 cells of the glass alone, which PET-MAD quenched and r²SCAN relaxed. They are from PBE0 with 1/ε∞ of exact exchange, in one snapshot of PET-MAD's zero-point and 300 K vibrations. The channel's edges are HSE06's at r²SCAN's lattice, with the valence edge raised as spin–orbit coupling raises r²SCAN's. The code is our DFT code, but for the channel's lattice and spin–orbit shift and the glass's ε∞, which are VASP's.", "check_against_measurements": {"summary": "This method failed its check, against internal photoemission from one group on 12 channels and photoemission from seven groups on silicon. Between channels, a change in the insulator's conduction edge over the channel's valence edge was 0.68 eV off (root mean square), where 0.5 was allowed and predicting no change gives 0.70. A change of insulator was 0.69 eV off for electrons, against 0.64, and 0.87 for holes, against 0.92. Without silica, both were about twice as far off as predicting no change. Against internal photoemission, the conduction edges of insulators other than silica lay 0.5 eV too low on silicon, on average, and 0.5 eV too high on germanium. Barriers for holes were 0.7 eV too high on average, and Al₂O₃'s and HfO₂'s on silicon 0.9 to 2.3 eV too high. Nine of the alloy channels weren't compared, SiGe among them. The channel's gap, which the barrier for electrons subtracts, is unchecked, as are the density, the permittivity and the bonds.", "properties": {}}, "caveats": ["The potential feels no long-range field, and it sets where the ions near the interface end up, and so the interface's dipole. Melting eight pairs again in r²SCAN moved their mean barriers by up to 0.7 eV, and the standard errors leave that out.", "A stack has a gap if r²SCAN gives it over 0.3 eV at its one k-point. The others are averaged in, and the mean is unsound if they are the majority.", "By our own rule, a cell is partly crystallised if its cations' strongest Bragg peak is over half a perfect crystal's. Glassy ones have 0.15 to 0.4 of it, and some lie between.", "The hybrid's gaps of these glasses can miss those of real films by about 2 eV either way. Silica's is 9.9 eV against a measured 8.9 (Afanas'ev and Stesmans, 2000)."], "against_photoemission": "This very pair wasn't compared. In the check's Al₂O₃ on GaAs, the insulator's conduction edge over the channel's valence edge is 0.12 eV below one group's measured value, and the barrier for holes is 1.19 eV above what follows from that group's gap of the insulator. This design may miss by another amount.", "this_stack": {"electron_barrier_ev": 2.098, "hole_barrier_ev": 4.171, "r2scan_gap_at_one_k_point_ev": 1.554}, "mean_of_all_stacks": {"electron_barrier_ev": 2.33, "hole_barrier_ev": 3.939, "percent_with_a_gap": 100.0}, "partly_crystallised": false, "strongest_bragg_peak_of_the_cations": 0.173, "mean_atom_of_the_channel_faces": {"bonds_to_insulator_anions": 2.188, "bonds_to_insulator_cations": 0.438, "bonds_along_the_face": 0.0, "share_with_under_four_bonds": 0.0}, "largest_force_left_ev_angstrom": 0.109, "quench_ps": 13.8, "structure_from_learned_potential": {"lattice_angstrom": [[11.336, 0.0, 0.0], [0.0, 11.336, 0.0], [0.0, 0.0, 31.356]], "sites_fractional": [["Ga", 0.032, 0.0207, 0.4494], ["Ga", 0.2336, 0.2566, 0.4524], ["Ga", 0.0168, 0.5357, 0.4423], ["Ga", 0.2405, 0.7203, 0.4677], ["Ga", 0.5095, 0.0347, 0.4458], ["Ga", 0.7309, 0.238, 0.4625], ["Ga", 0.4741, 0.4546, 0.4636], ["Ga", 0.7353, 0.7554, 0.4551], ["As", 0.1227, 0.3823, 0.4045], ["As", 0.3633, 0.1336, 0.4029], ["As", 0.1318, 0.865, 0.4076], ["As", 0.3712, 0.6136, 0.4138], ["As", 0.6258, 0.3722, 0.4117], ["As", 0.8704, 0.126, 0.4124], ["As", 0.6263, 0.8858, 0.4076], ["As", 0.8604, 0.6336, 0.4035], ["Ga", 0.9942, 0.2486, 0.3626], ["Ga", 0.246, 0.9955, 0.3614], ["Ga", 0.9995, 0.756, 0.3614], ["Ga", 0.2568, 0.5035, 0.3612], ["Ga", 0.5014, 0.2532, 0.3624], ["Ga", 0.7581, 0.0025, 0.3617], ["Ga", 0.4952, 0.7447, 0.3648], ["Ga", 0.7446, 0.4953, 0.3621], ["As", 0.125, 0.125, 0.3163], ["As", 0.375, 0.375, 0.3163], ["As", 0.125, 0.625, 0.3163], ["As", 0.375, 0.875, 0.3163], ["As", 0.625, 0.125, 0.3163], ["As", 0.875, 0.375, 0.3163], ["As", 0.625, 0.625, 0.3163], ["As", 0.875, 0.875, 0.3163], ["Ga", 0.0, 0.0, 0.2712], ["Ga", 0.25, 0.25, 0.2712], ["Ga", 0.0, 0.5, 0.2712], ["Ga", 0.25, 0.75, 0.2712], ["Ga", 0.5, 0.0, 0.2712], ["Ga", 0.75, 0.25, 0.2712], ["Ga", 0.5, 0.5, 0.2712], ["Ga", 0.75, 0.75, 0.2712], ["As", 0.125, 0.375, 0.226], ["As", 0.375, 0.125, 0.226], ["As", 0.125, 0.875, 0.226], ["As", 0.375, 0.625, 0.226], ["As", 0.625, 0.375, 0.226], ["As", 0.875, 0.125, 0.226], ["As", 0.625, 0.875, 0.226], ["As", 0.875, 0.625, 0.226], ["Ga", 0.0, 0.25, 0.1808], ["Ga", 0.25, 0.0, 0.1808], ["Ga", 0.0, 0.75, 0.1808], ["Ga", 0.25, 0.5, 0.1808], ["Ga", 0.5, 0.25, 0.1808], ["Ga", 0.75, 0.0, 0.1808], ["Ga", 0.5, 0.75, 0.1808], ["Ga", 0.75, 0.5, 0.1808], ["As", 0.125, 0.125, 0.1356], ["As", 0.375, 0.375, 0.1356], ["As", 0.125, 0.625, 0.1356], ["As", 0.375, 0.875, 0.1356], ["As", 0.625, 0.125, 0.1356], ["As", 0.875, 0.375, 0.1356], ["As", 0.625, 0.625, 0.1356], ["As", 0.875, 0.875, 0.1356], ["Ga", 0.9973, 0.0028, 0.0882], ["Ga", 0.2467, 0.2516, 0.0935], ["Ga", 0.9954, 0.5095, 0.0915], ["Ga", 0.2468, 0.7557, 0.0872], ["Ga", 0.4979, 0.0002, 0.0877], ["Ga", 0.744, 0.255, 0.0909], ["Ga", 0.4973, 0.5062, 0.0903], ["Ga", 0.745, 0.7573, 0.0916], ["As", 0.1337, 0.389, 0.0498], ["As", 0.3521, 0.1242, 0.0467], ["As", 0.1187, 0.8814, 0.0382], ["As", 0.3806, 0.634, 0.0412], ["As", 0.62, 0.3803, 0.0458], ["As", 0.8699, 0.1385, 0.0442], ["As", 0.6228, 0.8699, 0.0428], ["As", 0.8806, 0.6458, 0.0471], ["Ga", 0.0134, 0.265, 0.007], ["Ga", 0.2042, 0.0398, 0.9938], ["Ga", 0.9829, 0.7777, 0.9902], ["Ga", 0.2817, 0.4794, 0.0019], ["Ga", 0.4786, 0.2544, 0.0075], ["Ga", 0.7673, 0.9862, 0.0022], ["Ga", 0.5091, 0.7304, 0.9867], ["Ga", 0.7384, 0.5298, 0.0101], ["O", 0.5514, 0.2313, 0.5632], ["Al", 0.2344, 0.1014, 0.82], ["O", 0.4323, 0.9292, 0.4816], ["O", 0.9802, 0.3874, 0.5715], ["Al", 0.0016, 0.4725, 0.6772], ["Al", 0.3003, 0.0315, 0.6571], ["O", 0.0072, 0.3297, 0.7421], ["O", 0.854, 0.7095, 0.8326], ["Al", 0.9634, 0.5108, 0.9411], ["O", 0.3403, 0.4172, 0.6789], ["O", 0.9688, 0.5552, 0.6283], ["O", 0.4383, 0.6724, 0.9321], ["O", 0.2158, 0.7644, 0.9377], ["O", 0.8143, 0.5012, 0.9568], ["Al", 0.1824, 0.1681, 0.53], ["O", 0.3698, 0.327, 0.4785], ["O", 0.0955, 0.5647, 0.7052], ["Al", 0.4939, 0.5385, 0.791], ["O", 0.4075, 0.4227, 0.8847], ["O", 0.8246, 0.183, 0.6926], ["O", 0.089, 0.1518, 0.9729], ["O", 0.3759, 0.0048, 0.7056], ["Al", 0.8681, 0.4835, 0.5913], ["Al", 0.2989, 0.1037, 0.9002], ["Al", 0.1205, 0.3591, 0.5971], ["O", 0.2595, 0.0003, 0.9408], ["Al", 0.4675, 0.7969, 0.5119], ["O", 0.1576, 0.1039, 0.4755], ["Al", 0.7731, 0.8285, 0.6259], ["O", 0.8557, 0.9139, 0.875], ["O", 0.3401, 0.1344, 0.5221], ["Al", 0.3425, 0.9122, 0.7504], ["O", 0.1256, 0.1962, 0.8091], ["Si", 0.5453, 0.407, 0.874], ["Si", 0.5013, 0.1511, 0.8594], ["O", 0.5146, 0.8784, 0.9534], ["Al", 0.7404, 0.7314, 0.5472], ["O", 0.6498, 0.0749, 0.737], ["O", 0.7295, 0.9284, 0.6619], ["O", 0.5581, 0.1351, 0.9844], ["O", 0.4069, 0.6365, 0.6397], ["O", 0.9801, 0.5427, 0.8858], ["O", 0.7387, 0.909, 0.8059], ["Al", 0.8798, 0.9654, 0.821], ["Si", 0.4317, 0.9538, 0.5973], ["Al", 0.0853, 0.8788, 0.5316], ["O", 0.8407, 0.2803, 0.5011], ["O", 0.3761, 0.8778, 0.6381], ["O", 0.8832, 0.4809, 0.8088], ["O", 0.1178, 0.2993, 0.5088], ["O", 0.3603, 0.8457, 0.874], ["O", 0.0048, 0.3023, 0.8716], ["O", 0.2388, 0.5051, 0.9439], ["Al", 0.3115, 0.7492, 0.6566], ["O", 0.141, 0.9909, 0.6482], ["O", 0.4618, 0.2487, 0.7403], ["Al", 0.8682, 0.2964, 0.7266], ["O", 0.9517, 0.0285, 0.593], ["O", 0.2643, 0.1742, 0.6791], ["O", 0.4681, 0.0726, 0.9033], ["Si", 0.865, 0.9907, 0.554], ["Al", 0.6429, 0.1126, 0.5834], ["O", 0.3886, 0.8809, 0.5549], ["O", 0.0917, 0.3569, 0.6544], ["O", 0.9989, 0.8854, 0.793], ["O", 0.7842, 0.7103, 0.9045], ["O", 0.7576, 0.0772, 0.5467], ["O", 0.1243, 0.4381, 0.8135], ["Al", 0.9594, 0.6462, 0.5158], ["Al", 0.8578, 0.9964, 0.922], ["O", 0.5651, 0.2653, 0.8795], ["O", 0.2257, 0.2458, 0.9135], ["Al", 0.598, 0.3812, 0.5704], ["O", 0.2713, 0.8455, 0.7976], ["O", 0.5501, 0.4044, 0.5159], ["O", 0.2867, 0.7668, 0.7131], ["O", 0.6898, 0.1738, 0.6299], ["Al", 0.4205, 0.8098, 0.822], ["Al", 0.3134, 0.3752, 0.9242], ["O", 0.1406, 0.6656, 0.7849], ["O", 0.1559, 0.7457, 0.6386], ["O", 0.8584, 0.4046, 0.6829], ["Al", 0.1282, 0.7997, 0.8151], ["O", 0.4732, 0.6721, 0.8122], ["Al", 0.7097, 0.5922, 0.9282], ["Al", 0.3096, 0.9752, 0.5153], ["Al", 0.7396, 0.804, 0.8571], ["Al", 0.2142, 0.8763, 0.8998], ["O", 0.717, 0.0176, 0.9438], ["O", 0.9578, 0.9588, 0.5133], ["O", 0.8822, 0.7199, 0.7469], ["O", 0.6423, 0.6351, 0.9776], ["O", 0.5825, 0.4344, 0.823], ["O", 0.2004, 0.0158, 0.8663], ["O", 0.8405, 0.741, 0.4989], ["Al", 0.3398, 0.1503, 0.7297], ["O", 0.0643, 0.8246, 0.7168], ["O", 0.846, 0.6093, 0.5596], ["O", 0.9346, 0.7994, 0.6384], ["Al", 0.6143, 0.9878, 0.7845], ["Al", 0.2174, 0.319, 0.6832], ["Si", 0.9413, 0.8472, 0.7451], ["O", 0.5881, 0.8196, 0.8665], ["O", 0.8777, 0.9624, 0.7284], ["Al", 0.7483, 0.2979, 0.6525], ["Al", 0.6528, 0.4943, 0.7139], ["O", 0.3699, 0.6843, 0.5018], ["O", 0.9884, 0.6701, 0.9468], ["O", 0.0869, 0.6575, 0.4766], ["Al", 0.3861, 0.3978, 0.7356], ["O", 0.0421, 0.7404, 0.5562], ["O", 0.344, 0.4837, 0.784], ["Al", 0.6191, 0.2324, 0.7329], ["O", 0.6413, 0.3431, 0.6921], ["Al", 0.0968, 0.0658, 0.6008], ["O", 0.9016, 0.9149, 0.9692], ["Al", 0.0641, 0.8611, 0.6618], ["Al", 0.5608, 0.0278, 0.9468], ["Al", 0.024, 0.6928, 0.6104], ["O", 0.7395, 0.3982, 0.6011], ["O", 0.0123, 0.3632, 0.9552], ["O", 0.9184, 0.1409, 0.9081], ["O", 0.2485, 0.4424, 0.5972], ["O", 0.6183, 0.7531, 0.5111], ["Al", 0.3682, 0.484, 0.6273], ["O", 0.6677, 0.7177, 0.6018], ["Al", 0.481, 0.8036, 0.9054], ["Al", 0.2839, 0.6408, 0.9161], ["O", 0.5128, 0.4891, 0.7381], ["Al", 0.8379, 0.6209, 0.786], ["O", 0.5795, 0.1596, 0.4789], ["O", 0.8944, 0.1148, 0.8249], ["O", 0.253, 0.6133, 0.8627], ["Al", 0.9696, 0.351, 0.5149], ["O", 0.9532, 0.4965, 0.4958], ["O", 0.165, 0.0038, 0.5544], ["O", 0.378, 0.3555, 0.9764], ["Al", 0.471, 0.2394, 0.5125], ["O", 0.1418, 0.2068, 0.5855], ["O", 0.357, 0.0718, 0.6076], ["O", 0.2897, 0.0581, 0.7713], ["O", 0.6549, 0.5954, 0.674], ["O", 0.2457, 0.3095, 0.7404], ["Al", 0.1525, 0.6882, 0.7287], ["O", 0.568, 0.9786, 0.5914], ["O", 0.2047, 0.8634, 0.4976], ["O", 0.718, 0.5364, 0.7651], ["Al", 0.2305, 0.5526, 0.8136], ["Al", 0.5716, 0.6159, 0.6298], ["O", 0.0788, 0.7974, 0.8687], ["O", 0.5777, 0.093, 0.8232], ["Al", 0.7422, 0.4007, 0.8062], ["Si", 0.8898, 0.2139, 0.8608], ["O", 0.8067, 0.8634, 0.5706], ["O", 0.4827, 0.9014, 0.7796], ["Al", 0.7667, 0.0365, 0.6974], ["O", 0.7887, 0.3082, 0.851], ["Al", 0.1232, 0.3155, 0.777], ["O", 0.5165, 0.4777, 0.6049], ["O", 0.3601, 0.1682, 0.8483], ["Al", 0.0629, 0.2384, 0.9226], ["Al", 0.9959, 0.442, 0.8444], ["O", 0.6289, 0.492, 0.9002], ["Al", 0.9457, 0.7027, 0.8857], ["O", 0.7424, 0.297, 0.7634]]}, "structure_after_r2scan": {"lattice_angstrom": [[11.336, 0.0, 0.0], [0.0, 11.336, 0.0], [0.0, 0.0, 31.356]], "sites_fractional": [["Ga", 0.0371, 0.0136, 0.4497], ["Ga", 0.2414, 0.2544, 0.4522], ["Ga", 0.0272, 0.533, 0.4417], ["Ga", 0.2613, 0.7075, 0.4687], ["Ga", 0.5202, 0.0273, 0.4445], ["Ga", 0.7436, 0.2332, 0.46], ["Ga", 0.482, 0.4539, 0.4627], ["Ga", 0.7489, 0.7476, 0.4563], ["As", 0.1277, 0.3781, 0.4041], ["As", 0.3683, 0.1276, 0.4036], ["As", 0.1361, 0.8617, 0.4076], ["As", 0.3778, 0.6072, 0.4123], ["As", 0.6317, 0.3702, 0.411], ["As", 0.8769, 0.1194, 0.4115], ["As", 0.637, 0.879, 0.4076], ["As", 0.867, 0.6288, 0.4038], ["Ga", 0.9953, 0.2474, 0.3626], ["Ga", 0.2453, 0.9949, 0.3615], ["Ga", 0.001, 0.7572, 0.3616], ["Ga", 0.256, 0.5026, 0.3604], ["Ga", 0.5021, 0.2523, 0.3628], ["Ga", 0.7588, 0.0019, 0.3611], ["Ga", 0.4981, 0.7453, 0.3651], ["Ga", 0.7456, 0.4951, 0.3619], ["As", 0.125, 0.125, 0.3163], ["As", 0.375, 0.375, 0.3163], ["As", 0.125, 0.625, 0.3163], ["As", 0.375, 0.875, 0.3163], ["As", 0.625, 0.125, 0.3163], ["As", 0.875, 0.375, 0.3163], ["As", 0.625, 0.625, 0.3163], ["As", 0.875, 0.875, 0.3163], ["Ga", 0.0, 0.0, 0.2712], ["Ga", 0.25, 0.25, 0.2712], ["Ga", 0.0, 0.5, 0.2712], ["Ga", 0.25, 0.75, 0.2712], ["Ga", 0.5, 0.0, 0.2712], ["Ga", 0.75, 0.25, 0.2712], ["Ga", 0.5, 0.5, 0.2712], ["Ga", 0.75, 0.75, 0.2712], ["As", 0.125, 0.375, 0.226], ["As", 0.375, 0.125, 0.226], ["As", 0.125, 0.875, 0.226], ["As", 0.375, 0.625, 0.226], ["As", 0.625, 0.375, 0.226], ["As", 0.875, 0.125, 0.226], ["As", 0.625, 0.875, 0.226], ["As", 0.875, 0.625, 0.226], ["Ga", 0.0, 0.25, 0.1808], ["Ga", 0.25, 0.0, 0.1808], ["Ga", 0.0, 0.75, 0.1808], ["Ga", 0.25, 0.5, 0.1808], ["Ga", 0.5, 0.25, 0.1808], ["Ga", 0.75, 0.0, 0.1808], ["Ga", 0.5, 0.75, 0.1808], ["Ga", 0.75, 0.5, 0.1808], ["As", 0.125, 0.125, 0.1356], ["As", 0.375, 0.375, 0.1356], ["As", 0.125, 0.625, 0.1356], ["As", 0.375, 0.875, 0.1356], ["As", 0.625, 0.125, 0.1356], ["As", 0.875, 0.375, 0.1356], ["As", 0.625, 0.625, 0.1356], ["As", 0.875, 0.875, 0.1356], ["Ga", 0.9982, 0.0013, 0.0883], ["Ga", 0.2482, 0.2496, 0.0929], ["Ga", 0.997, 0.5075, 0.0915], ["Ga", 0.2471, 0.7542, 0.0874], ["Ga", 0.498, 0.999, 0.0879], ["Ga", 0.7453, 0.2529, 0.0909], ["Ga", 0.498, 0.5043, 0.0905], ["Ga", 0.7461, 0.7561, 0.0915], ["As", 0.1331, 0.386, 0.0489], ["As", 0.3524, 0.1192, 0.0458], ["As", 0.119, 0.8775, 0.0385], ["As", 0.3797, 0.6302, 0.0412], ["As", 0.6199, 0.3768, 0.0459], ["As", 0.8691, 0.1336, 0.0435], ["As", 0.6216, 0.8672, 0.0425], ["As", 0.8817, 0.6427, 0.047], ["Ga", 0.0127, 0.2595, 0.0071], ["Ga", 0.2041, 0.0336, 0.9934], ["Ga", 0.9839, 0.7697, 0.9902], ["Ga", 0.2828, 0.4733, 0.002], ["Ga", 0.4809, 0.2496, 0.0073], ["Ga", 0.7674, 0.9805, 0.0015], ["Ga", 0.51, 0.7249, 0.9873], ["Ga", 0.739, 0.5253, 0.0109], ["O", 0.5676, 0.2258, 0.5593], ["Al", 0.2349, 0.0942, 0.8173], ["O", 0.4524, 0.9195, 0.482], ["O", 0.9963, 0.3761, 0.5706], ["Al", 0.0229, 0.4466, 0.6799], ["Al", 0.319, 0.0139, 0.6571], ["O", 0.0146, 0.3351, 0.7351], ["O", 0.8572, 0.6962, 0.8327], ["Al", 0.9638, 0.5025, 0.9413], ["O", 0.3625, 0.4006, 0.6764], ["O", 0.9922, 0.5391, 0.6297], ["O", 0.4372, 0.6648, 0.9327], ["O", 0.2154, 0.7585, 0.9382], ["O", 0.8157, 0.4935, 0.958], ["Al", 0.1962, 0.1575, 0.5278], ["O", 0.3813, 0.3236, 0.4767], ["O", 0.1188, 0.5471, 0.7043], ["Al", 0.4951, 0.5225, 0.7927], ["O", 0.4109, 0.4114, 0.8843], ["O", 0.8058, 0.1625, 0.7002], ["O", 0.0896, 0.146, 0.9735], ["O", 0.3916, 0.9854, 0.706], ["Al", 0.8895, 0.476, 0.592], ["Al", 0.2965, 0.0969, 0.899], ["Al", 0.1368, 0.347, 0.5957], ["O", 0.2533, 0.9943, 0.9393], ["Al", 0.4891, 0.7867, 0.5116], ["O", 0.1599, 0.0991, 0.4743], ["Al", 0.7906, 0.8177, 0.6259], ["O", 0.86, 0.8975, 0.8759], ["O", 0.354, 0.125, 0.5189], ["Al", 0.3518, 0.8965, 0.7511], ["O", 0.1266, 0.1852, 0.8009], ["Si", 0.5491, 0.3944, 0.8746], ["Si", 0.4993, 0.1404, 0.8594], ["O", 0.5166, 0.872, 0.9525], ["Al", 0.7622, 0.7222, 0.5472], ["O", 0.65, 0.0511, 0.7394], ["O", 0.7424, 0.915, 0.6622], ["O", 0.5598, 0.1341, 0.9817], ["O", 0.4221, 0.6248, 0.6389], ["O", 0.9827, 0.5307, 0.8857], ["O", 0.7427, 0.8933, 0.8075], ["Al", 0.8867, 0.9461, 0.8215], ["Si", 0.4533, 0.9433, 0.5976], ["Al", 0.1058, 0.868, 0.5303], ["O", 0.8576, 0.2765, 0.4974], ["O", 0.3974, 0.8642, 0.6377], ["O", 0.8886, 0.4658, 0.8095], ["O", 0.1365, 0.2946, 0.5077], ["O", 0.36, 0.8359, 0.8744], ["O", 0.011, 0.2868, 0.8704], ["O", 0.2393, 0.4981, 0.9441], ["Al", 0.328, 0.737, 0.6568], ["O", 0.1595, 0.9759, 0.6475], ["O", 0.4809, 0.2352, 0.7374], ["Al", 0.8734, 0.2843, 0.7236], ["O", 0.973, 0.0179, 0.5917], ["O", 0.2883, 0.1574, 0.6784], ["O", 0.4639, 0.0647, 0.9034], ["Si", 0.884, 0.9808, 0.5534], ["Al", 0.6629, 0.1097, 0.5803], ["O", 0.4129, 0.8695, 0.5551], ["O", 0.113, 0.3375, 0.6528], ["O", 0.0076, 0.866, 0.7939], ["O", 0.7828, 0.697, 0.904], ["O", 0.7778, 0.0681, 0.5444], ["O", 0.128, 0.4261, 0.8119], ["Al", 0.9806, 0.64, 0.5163], ["Al", 0.8594, 0.9845, 0.922], ["O", 0.5678, 0.2528, 0.8787], ["O", 0.2273, 0.2394, 0.9133], ["Al", 0.6112, 0.3776, 0.5664], ["O", 0.2767, 0.8342, 0.7976], ["O", 0.5634, 0.4021, 0.5129], ["O", 0.2999, 0.7546, 0.7131], ["O", 0.7142, 0.1812, 0.6241], ["Al", 0.4249, 0.7962, 0.8234], ["Al", 0.3153, 0.369, 0.9243], ["O", 0.1532, 0.6506, 0.7849], ["O", 0.173, 0.7334, 0.6385], ["O", 0.8756, 0.378, 0.6754], ["Al", 0.1376, 0.7827, 0.8161], ["O", 0.461, 0.6534, 0.8133], ["Al", 0.7095, 0.5812, 0.9292], ["Al", 0.3306, 0.9636, 0.5165], ["Al", 0.74, 0.7896, 0.8575], ["Al", 0.214, 0.8694, 0.8999], ["O", 0.7177, 0.0089, 0.9427], ["O", 0.976, 0.9475, 0.5125], ["O", 0.8977, 0.698, 0.7471], ["O", 0.642, 0.6281, 0.9779], ["O", 0.5897, 0.4238, 0.8239], ["O", 0.2012, 0.0094, 0.864], ["O", 0.8598, 0.7316, 0.4989], ["Al", 0.362, 0.1321, 0.729], ["O", 0.0759, 0.8082, 0.7166], ["O", 0.8737, 0.6063, 0.5619], ["O", 0.951, 0.7864, 0.6375], ["Al", 0.6168, 0.9707, 0.7872], ["Al", 0.2416, 0.3019, 0.6798], ["Si", 0.9545, 0.8264, 0.746], ["O", 0.5855, 0.8031, 0.8649], ["O", 0.8851, 0.9401, 0.7312], ["Al", 0.7507, 0.3104, 0.6473], ["Al", 0.6542, 0.4889, 0.7151], ["O", 0.3952, 0.6711, 0.5014], ["O", 0.9879, 0.6622, 0.9461], ["O", 0.1039, 0.6514, 0.4756], ["Al", 0.3984, 0.3819, 0.7349], ["O", 0.0653, 0.7318, 0.5562], ["O", 0.3505, 0.4587, 0.7859], ["Al", 0.6443, 0.2132, 0.7287], ["O", 0.6531, 0.3409, 0.6911], ["Al", 0.119, 0.0528, 0.5999], ["O", 0.9019, 0.9069, 0.9696], ["Al", 0.0805, 0.8468, 0.6617], ["Al", 0.5613, 0.0218, 0.9464], ["Al", 0.0409, 0.678, 0.6102], ["O", 0.7509, 0.4043, 0.5973], ["O", 0.0127, 0.3551, 0.9544], ["O", 0.9224, 0.1275, 0.908], ["O", 0.2647, 0.4305, 0.5953], ["O", 0.6404, 0.7431, 0.5098], ["Al", 0.3839, 0.4729, 0.6257], ["O", 0.6853, 0.7069, 0.6008], ["Al", 0.4812, 0.7942, 0.9057], ["Al", 0.2823, 0.634, 0.917], ["O", 0.5154, 0.4841, 0.7387], ["Al", 0.845, 0.6056, 0.7869], ["O", 0.5912, 0.1547, 0.4756], ["O", 0.9024, 0.096, 0.8252], ["O", 0.2503, 0.6, 0.8639], ["Al", 0.9861, 0.3448, 0.5137], ["O", 0.97, 0.4914, 0.496], ["O", 0.186, 0.9917, 0.553], ["O", 0.3794, 0.3507, 0.9764], ["Al", 0.4836, 0.2334, 0.5094], ["O", 0.1584, 0.1947, 0.5832], ["O", 0.3727, 0.0576, 0.6072], ["O", 0.3045, 0.0473, 0.771], ["O", 0.6648, 0.5848, 0.6737], ["O", 0.256, 0.3005, 0.7371], ["Al", 0.1677, 0.6724, 0.7288], ["O", 0.5878, 0.9769, 0.5913], ["O", 0.2275, 0.8521, 0.4968], ["O", 0.7245, 0.5254, 0.7651], ["Al", 0.2397, 0.5369, 0.8146], ["Al", 0.5861, 0.606, 0.6285], ["O", 0.0825, 0.7868, 0.8689], ["O", 0.5767, 0.0751, 0.8252], ["Al", 0.7479, 0.3865, 0.8067], ["Si", 0.8958, 0.1974, 0.8604], ["O", 0.8232, 0.8559, 0.5707], ["O", 0.4899, 0.8809, 0.7806], ["Al", 0.7707, 0.0104, 0.7029], ["O", 0.7931, 0.2898, 0.8501], ["Al", 0.1302, 0.3112, 0.7721], ["O", 0.5305, 0.4692, 0.6024], ["O", 0.3597, 0.1619, 0.8469], ["Al", 0.0652, 0.2297, 0.9233], ["Al", 0.0026, 0.4287, 0.8447], ["O", 0.6321, 0.4767, 0.9019], ["Al", 0.9477, 0.6922, 0.8861], ["O", 0.7531, 0.289, 0.7627]]}, "definitions": "The barrier for holes is the channel's valence edge less the insulator's, and that for electrons is the insulator's conduction edge less the channel's. By our own rule, the glass's valence edge passes over one filled level for every 20 anions, which in oxides usually puts it 0.2 to 0.7 eV under the highest, and with nitrogen can put it further. Its conduction edge passes over up to as many empty levels that are spread over fewer than ten atoms.", "run_times": ["r²SCAN and HSE06 on the channel's crystal in our DFT code (8 atoms): 46 s on 16 vCPUs (Intel Xeon).", "melt, quench and vibrations of the glass with PET-MAD, 6 runs (125 atoms): 2,697 to 4,099 s each on 4 vCPUs (AMD EPYC).", "r²SCAN relaxation of the glass in our DFT code, 6 runs (125 atoms): 99 to 333 s each on 16 vCPUs (AMD EPYC, Intel Xeon).", "levels of the glass in our DFT code, once with HSE06 and twice with dielectric-dependent PBE0, 6 runs (125 atoms): 133 to 356 s each on 16 vCPUs (AMD EPYC, Intel Xeon).", "melt and quench of the insulator on the channel with PET-MAD, 10 runs (253 atoms): 707 to 1,583 s each on 16 vCPUs (Intel Xeon).", "r²SCAN relaxation of the stack in our DFT code, 10 runs (253 atoms): 194 to 697 s each on 16 vCPUs (Intel Xeon)."]}